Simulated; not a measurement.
{"formula": "Li3GaH6", "space_group": "P2_1/c", "property": "refractive index and optical absorption", "method": {"name": "r²SCAN by independent particles, moved to HSE06's gap, without excitons, local fields, phonons or spin–orbit coupling", "program": "dft", "known_error": "In our tests on 54 crystals with direct gaps over 1.2 eV, it missed the refractive index measured below the gap by 3% on average, while Abbe numbers were about a quarter too high, and absorption near the edge was often only half the measured."}, "notes": ["The onsets share the error of HSE06's gap. In our tests on 150 semiconductors to which it gave 1 to 4 eV, HSE06 missed the measured gap by 0.3 eV on average, and was up to about 1 eV too narrow in ionic ones.", "The remaining notes are on the crystal's structure and ground state.", "The gap in r²SCAN is typically 20 to 30% too narrow, by our tests."], "structure": {"cell": {"a": 4.703, "b": 5, "c": 8.52, "beta": 124.35}, "sites": [["Li", "2a", 0, 0, 0], ["Li", "4e", 0.24, 0.0614, 0.7254], ["Ga", "2d", 0.5, 0, 0.5], ["H", "4e", 0.1427, 0.0728, 0.2687], ["H", "4e", 0.2342, 0.6751, 0.0428], ["H", "4e", 0.4175, 0.2079, 0.0882]], "relaxed_in": "r²SCAN", "starting_structure": "a guess, made by putting other elements into a known structure and scaling its cell"}, "values": {"refractive_index_at_long_wavelengths": 2.02, "electronic_permittivity": 4.1, "refractive_index_at_589_nm": 2.1, "refractive_index_at_589_nm_by_polarisation": {"along b": 2.07, "along a": 2.09, "perpendicular to the ab plane": 2.12}, "birefringence_at_long_wavelengths": 0.042, "birefringence_at_589_nm": 0.047, "abbe_number": 20, "onset_of_direct_absorption_at_1_per_μm_eV": 4.09, "onset_above_band_gap_eV": 0.67, "onset_of_direct_absorption_at_10_per_μm_eV": 4.81, "direct_absorption_at_589_nm_per_μm": 0, "efficiency_of_an_ideal_solar_cell_0.5_μm_thick_by_direct_absorption_percent": 0.4}, "ground_state": {"method": "r²SCAN", "program": "dft", "energy_above_hull_meV_per_atom": 85, "magnetic_order": "none"}, "notes_on_the_results": {"notes": ["Every transition is moved up by 0.62 eV, which makes the least direct gap 3.43 eV, as in HSE06. That is also its band gap.", "The transition across r²SCAN's least direct gap, at Γ, is forbidden or nearly so: its Kane energy 2|p|²/m is under 0.01 eV. The first transition at that point whose mean Kane energy is 1 eV or more lies 2.41 eV higher.", "Direct absorption that is under 1 per μm, but can still matter in a thick piece, begins at the least direct gap of 3.43 eV.", "Some polarisation reaches 1 per μm at 3.76 eV, and at 4.39 eV all of them do, a spread of 0.63 eV. The first polarisation lies along b and the last nearly perpendicular to the bc plane, 90° apart.", "Up to 10 eV, the mean ε₂, smoothed by 0.1 eV, has a peak of 11 at 6.8 eV.", "The remaining notes are on the crystal's structure and ground state.", "Another structure of this formula, one built by analogy with a form of Li₃AlH₆, in space group R-3, lies 8 meV per atom below the crystal."]}, "run_times": {"this_property": ["HSE06 single point with band energies (20 atoms, 60 k-points, bands at 4 k-points): 14 s on 16 vCPUs (Intel Xeon).", "r²SCAN single point with independent-particle optics (20 atoms, 96 k-points, 48-point k-mesh for the optics, 73 bands, k·p interpolation between the k-points): 43 s on 4 vCPUs (Intel Xeon).", "r²SCAN single point with independent-particle optics (20 atoms, 96 k-points, 1 k-point for the optics, 28 empty bands): 13 s on 4 vCPUs (Intel Xeon).", "Together these used 7.5 vCPU-minutes."]}}